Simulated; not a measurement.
{"formula": "BaPdH2Cl8", "space_group": "P-1", "property": "electric field gradients and quadrupole couplings", "method": {"name": "r²SCAN+rVV10", "program": "dft", "known_error": "In our tests on 74 crystals, 83 quadrupole couplings of various elements lay typically 10% from the measured ones, and within 25% four times in five, though small ones can be far off."}, "notes": ["The gradients are for atoms at rest. Vzz is the tensor's principal value of largest size. A coupling is the size of eQVzz/h, for the isotope's tabulated quadrupole moment Q (Stone, IAEA, INDC(NDS)-0833, 2021). A site's number counts its element's sites in the structure's order.", "Our tests had no ²H.", "The remaining notes are on the crystal's structure and ground state.", "In our tests on compounds of Rh, Ir, Pd, Pt or Au with oxygen or a halogen, the gap in r²SCAN+rVV10 was typically 30 to 50% narrower than HSE06's, which may itself be too wide."], "caution": "The crystal's structure or ground state is in some doubt; see the notes after the results.", "structure": {"cell": {"a": 5.968, "b": 7.169, "c": 6.339, "alpha": 85.65, "beta": 82.39, "gamma": 77.54}, "sites": [["Ba", "1a", 0, 0, 0], ["Pd", "1e", 0.5, 0.5, 0], ["H", "2i", 0.6259, 0.7974, 0.6057], ["Cl", "2i", 0.1379, 0.575, 0.1975], ["Cl", "2i", 0.2009, 1.111, 0.445], ["Cl", "2i", 0.3506, 0.6717, 0.7051], ["Cl", "2i", 0.4372, 0.2158, -0.1094]], "relaxed_in": "r²SCAN+rVV10", "starting_structure": "a calculated one from the Alexandria database"}, "values": {"sites": {"Ba": {"Vzz_1e21_V_per_m2": -7.77, "asymmetry": 0.44, "isotope": "137Ba", "quadrupole_coupling_size_MHz": 44.3, "highest_NQR_line_MHz": 22.9}, "Pd": {"Vzz_1e21_V_per_m2": null}, "H": {"Vzz_1e21_V_per_m2": 1.72, "asymmetry": 0.03, "isotope": "2H", "quadrupole_coupling_size_MHz": 0.119, "highest_NQR_line_MHz": 0.09}, "Cl1": {"Vzz_1e21_V_per_m2": 28.0, "asymmetry": 0.2, "Vzz_axis": "towards a neighbouring Pd", "isotope": "35Cl", "quadrupole_coupling_size_MHz": 55.3, "highest_NQR_line_MHz": 27.8}, "Cl2": {"Vzz_1e21_V_per_m2": 25.6, "asymmetry": 0.24, "Vzz_axis": "towards a neighbouring H", "isotope": "35Cl", "quadrupole_coupling_size_MHz": 50.6, "highest_NQR_line_MHz": 25.5}, "Cl3": {"Vzz_1e21_V_per_m2": 24.3, "asymmetry": 0.17, "Vzz_axis": "at 82° to the line to its nearest atom, an H", "isotope": "35Cl", "quadrupole_coupling_size_MHz": 48.1, "highest_NQR_line_MHz": 24.1}, "Cl4": {"Vzz_1e21_V_per_m2": 26.2, "asymmetry": 0.14, "Vzz_axis": "towards a neighbouring Pd", "isotope": "35Cl", "quadrupole_coupling_size_MHz": 51.7, "highest_NQR_line_MHz": 26.0}}}, "ground_state": {"method": "r²SCAN+rVV10", "program": "dft", "energy_above_hull_meV_per_atom": 23, "magnetic_order": "none"}, "notes_on_the_results": {"notes": ["In 10²¹ V/m², Vzz comes out as −2.93 (asymmetry 0.26) at Pd. That isn't given as a value, since it's what is left of large parts that cancel, on which our codes have disagreed.", "By Löwdin's projections, Cl1's p orbital along the axis of Vzz holds 1.49 electrons, and the two across it 1.93 each on average; Cl2's p orbital along the axis of Vzz holds 1.44 electrons, and the two across it 1.94 each on average; Cl4's p orbital along the axis of Vzz holds 1.52 electrons, and the two across it 1.93 each on average. These counts move charge from anions to cations, so they compare only between sites with like neighbours, and to about 0.03 electron. In our tests such counts followed large changes of a gradient, but not always those of about 10%.", "The remaining notes are on the crystal's structure and ground state.", "The crystal's relaxation moved far from the starting structure.", "The crystal's strongest bonds, judged by their lengths, formed layers before its relaxation, and now form a three-dimensional network."]}, "run_times": {"this_property": ["r²SCAN+rVV10 single point with electric field gradients (12 atoms, 160 k-points): 17 s on 16 vCPUs (Intel Xeon).", "r²SCAN+rVV10 single point (12 atoms, 160 k-points): 31 s on 16 vCPUs (Intel Xeon).", "Together these used 13 vCPU-minutes."]}}